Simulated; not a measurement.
{"formula": "SrIrSb2", "space_group": "Cmcm", "property": "Bader charges", "method": {"name": "r²SCAN+rVV10, with Bader's analysis of the density", "program": "our DFT code", "known_error": "In our tests on over 100 crystals, our DFT code's and VASP's mean charges of an element differed by 0.01 e in the median, and by about 0.3 e at most, in perchlorates, where our DFT code's match a calculation with all the electrons."}, "notes": ["Sites are numbered by element in the order of the structure's list, and are given only where an element's atoms differ by 0.05 e or more.", "A Bader charge is not an oxidation state: in a salt it's usually smaller, and in an alloy it also counts how the atoms share the space.", "Our own script averages the atoms' charges, and gives any maximum of the density on a bond between two like atoms of a non-metal or metalloid to those atoms.", "Electrons between the atoms, as in an electride, count as an atom's unless the density has a maximum there.", "The values leave out spin–orbit coupling."], "structure": {"cell": {"a": 4.665, "b": 18.349, "c": 4.808}, "sites": [["Sr", "4c", 0, 0.1092, 0.25], ["Ir", "4c", 0, 0.3143, 0.25], ["Sb", "4c", 0, 0.4546, 0.25], ["Sb", "4c", 0, 0.7478, 0.25]], "relaxed_in": "r²SCAN+rVV10", "starting_structure": "a calculated one from the Alexandria database"}, "values": {"mean_charges_e": {"Sr": 1.42, "Ir": -1.21, "Sb": -0.11}, "charges_of_unlike_sites_e": {"Sb1": -0.55, "Sb2": 0.33}, "mean_basin_volumes_Å3": {"Sr": 19.9, "Ir": 25.6, "Sb": 28.7}}, "ground_state": {"method": "r²SCAN+rVV10", "program": "our DFT code", "energy_above_hull_meV_per_atom": 56, "magnetic_order": "none"}, "run_times": {"this_property": ["Our DFT code, r²SCAN+rVV10 single point with Bader charges (8 atoms, 450 k-points): 11 s on 16 vCPUs (AMD EPYC)."]}}